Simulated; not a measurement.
{"material": "amorphous SiO₂/largely crystalline HfO₂ with an oxide layer of 50% Ce and 50% Ti", "family": "dipole layers between amorphous silica and largely crystalline hafnia", "design": {"dopant": "Ti", "codopant": "Ce", "share": 50}, "added_cations_1e14_per_cm2": {"Ce": 3.63, "Ti": 3.63}, "method": "Learned potentials made this structure. NEP89 quenched the two films, and PET-MAD relaxed them, and then, with every mass set to 25 u, melted the middle of the stack at 5000 K, held it at 3200 K for 4.5 ps, cooled it to 1400 K in 9 ps and then to 100 K, and relaxed it. r²SCAN at 500 eV (PAW, Γ point, dipole correction) then relaxed it for up to 12 steps, towards 0.12 eV/Å. Atoms tagged 0 stayed where the potentials put them, and those tagged 2 moved as one body. The undoped stacks' and crystalline oxides' values were calculated beforehand in the DFT code, with the same PAW files. A threshold shift is the vacuum step of a blank, which is the same stack with a layer of HfO₂, less this stack's.", "check_against_measurements": "This method missed its check: for six elements, differences between mean shifts were 0.32 V off, where 0.25 was allowed and predicting no change gives 0.44. That supports a large change's direction, and not its size. The other quantities are unchecked. No measured shift was compared for Ce. Measured with Ti alone, in other stacks: about +0.25 V for 1 nm of its oxide (Maeng et al., Applied Physics Letters 96, 082905, 2010).", "limits": "There is no silicon channel, gate metal or fixed charge, and the layer was put at the interface by hand. The potentials have no explicit long-range electrostatics. PET-MAD's energies favour large dipoles more than r²SCAN's do, so it probably exaggerates differences between layers. The slab's free faces can set its gap. The melt's height is fixed by an assumed volume for each oxide, which the added thickness mostly repeats.", "note": "This is one small glass. Its step scatters from glass to glass by 0.6 to 1.2 V, depending on the layer, so only the mean of many is a prediction. A state's shares are as the DFT code divides it among the atoms, and another division would give other shares.", "zero_of_the_shifts": "The blank only adds HfO₂ to HfO₂, which should shift nothing, yet its vacuum step lies 0.26 ± 0.05 V from that of the stack with no layer, for an unknown cause. So the zero of these shifts is unsure by about that much, and those from the blank were mostly more negative than the measured ones.", "threshold_shift_of_all_cells_V": {"mean": -0.348, "standard_error": 0.055, "cells": 124, "mean_from_the_stack_with_no_layer": -0.085}, "r2SCAN": {"vacuum_step_hafnia_less_silica_eV": -2.092, "slab_gap_eV": 1.838, "highest_filled_state_shares": {"Si": 0.01, "O": 0.84, "Hf": 0.0, "Ce": 0.14, "Ti": 0.01}, "lowest_empty_state_shares": {"Si": 0.0, "O": 0.03, "Hf": 0.0, "Ce": 0.96, "Ti": 0.0}, "threshold_shift_V": 0.552, "largest_force_left_eV_per_angstrom": 0.07, "dopants": {"Ce": {"effective_coordination_number": 4.83, "oxygen_bond_angstrom": 2.226, "share_of_its_oxygens_on_Si": 0.47, "share_of_its_oxygens_on_Hf": 0.41}, "Ti": {"effective_coordination_number": 4.39, "oxygen_bond_angstrom": 1.878, "share_of_its_oxygens_on_Si": 0.22, "share_of_its_oxygens_on_Hf": 0.61}}, "Si_O_Si_bridges": 41, "oxygens_on_one_Si": 15, "O_O_bonds": 0}, "structure_from_the_learned_potentials": {"cell_angstrom": [10.5, 10.5, 30.0], "elements": "Si O Si O O O O Si Si Si O Si Si O O O O O Si O O O Si Si O O Si O O Si Si O Si O O O O O Si O O Si O O O O O Si Si O O O O Si Si O O O O O O Si Si O O O O Si O Si O O O Hf Hf O Hf Hf O Hf Hf O O O O O O O O O Hf Hf Hf O O O O O O O Hf Hf Hf Hf O O O O Hf O O O Hf O O Hf O O O O O Hf O O O O O Hf O O O O Hf O Hf Hf Hf Hf O O O O O Hf O O O O O O O Ce O O Ce Ti Ti Ti Ce O O O Ce Ti O O O O", "tags": "111110010000110110011101010101100001001110000101001011000001110010111011222111211211211111222111121211121212111112122212112122121112111112111221111111111111111111111111", "positions_angstrom": [[6.501, 6.484, 10.073], [3.483, 4.031, 16.888], [6.252, 6.676, 16.965], [5.374, 7.216, 13.226], [5.244, 3.263, 12.269], [4.228, 0.771, 6.293], [3.615, 0.023, 8.648], [0.307, 5.303, 10.015], [8.544, 1.323, 6.409], [1.654, 8.799, 6.913], [7.317, 7.693, 6.39], [6.32, 3.353, 6.445], [8.617, 5.059, 11.899], [7.109, 2.94, 10.47], [10.498, 6.438, 8.834], [9.396, 5.718, 13.175], [9.485, 4.573, 10.637], [3.289, 8.769, 6.744], [4.272, 9.977, 7.263], [7.529, 6.127, 11.31], [1.006, 9.631, 11.984], [2.836, 7.409, 13.153], [1.027, 1.058, 6.124], [6.25, 2.026, 9.424], [3.034, 5.487, 8.31], [4.74, 2.01, 10.047], [7.544, 6.204, 7.033], [0.911, 6.124, 11.27], [8.376, 9.32, 8.273], [4.043, 2.859, 11.245], [6.794, 2.873, 12.068], [3.107, 3.1, 7.419], [0.102, 6.146, 7.255], [7.594, 2.522, 5.86], [7.888, 10.376, 5.993], [7.082, 1.484, 12.811], [9.104, 5.886, 6.726], [1.35, 9.315, 8.455], [2.411, 0.183, 11.857], [9.577, 0.065, 10.367], [1.43, 9.101, 15.449], [2.081, 4.222, 7.954], [1.308, 1.248, 7.73], [0.946, 4.78, 6.947], [2.177, 1.953, 5.346], [2.999, 1.914, 12.099], [8.712, 1.345, 8.053], [9.9, 9.912, 11.82], [7.343, 9.203, 6.993], [6.665, 4.953, 6.453], [3.679, 9.674, 11.707], [1.139, 9.95, 5.866], [6.986, 0.577, 9.614], [3.733, 5.509, 9.831], [8.544, 0.18, 9.177], [5.803, 9.532, 7.385], [6.145, 2.661, 7.924], [0.892, 7.412, 6.605], [7.179, 6.339, 8.612], [8.557, 1.502, 15.173], [1.148, 4.066, 9.315], [8.103, 0.741, 13.817], [2.012, 0.276, 8.841], [4.918, 3.121, 5.608], [5.204, 7.088, 18.237], [10.025, 1.533, 5.764], [1.854, 0.722, 10.36], [2.519, 10.249, 15.131], [5.345, 5.355, 9.859], [3.613, 2.255, 6.119], [3.396, 6.882, 10.596], [9.22, 8.477, 12.08], [2.025, 9.687, 22.805], [9.031, 8.016, 23.935], [0.292, 5.579, 22.327], [5.514, 9.818, 18.772], [9.065, 2.608, 21.661], [2.143, 2.52, 14.095], [9.04, 4.59, 22.832], [3.629, 5.57, 18.287], [5.39, 7.922, 20.114], [7.281, 6.771, 24.063], [9.306, 7.833, 14.696], [7.314, 1.166, 21.579], [5.529, 1.624, 23.509], [1.458, 9.363, 18.479], [9.031, 9.615, 19.013], [7.312, 3.242, 17.558], [3.303, 4.18, 10.699], [5.654, 1.69, 19.868], [3.772, 0.288, 23.342], [7.273, 0.288, 23.354], [5.528, 8.024, 23.928], [6.488, 7.934, 15.996], [7.297, 3.73, 21.076], [2.012, 1.518, 19.502], [3.686, 9.092, 20.358], [3.783, 9.21, 24.645], [0.471, 3.277, 13.42], [9.031, 1.62, 23.525], [0.131, 0.424, 19.421], [2.025, 2.552, 17.482], [4.017, 0.602, 19.494], [3.792, 5.583, 22.325], [3.774, 3.634, 21.291], [2.03, 1.624, 23.507], [7.346, 6.338, 20.372], [2.02, 7.117, 22.128], [7.385, 4.682, 19.026], [3.748, 1.145, 21.506], [8.979, 1.62, 19.821], [5.322, 4.398, 18.776], [2.026, 2.664, 21.709], [5.542, 4.596, 22.822], [10.391, 6.655, 17.499], [0.27, 0.286, 23.352], [5.522, 7.116, 22.123], [3.781, 6.769, 24.066], [7.499, 0.729, 17.53], [0.277, 9.206, 24.654], [3.979, 1.724, 17.808], [7.318, 0.318, 19.506], [7.271, 9.209, 24.654], [3.944, 6.297, 20.378], [2.041, 4.594, 22.824], [0.282, 6.765, 24.072], [3.38, 4.038, 13.998], [7.296, 5.58, 22.325], [0.309, 3.673, 21.288], [3.99, 9.732, 15.512], [2.3, 0.369, 13.609], [5.53, 9.689, 22.793], [1.398, 7.871, 17.045], [0.207, 9.057, 20.735], [5.316, 3.203, 16.974], [8.961, 7.995, 20.259], [5.535, 2.668, 21.711], [2.027, 8.019, 23.934], [1.794, 4.304, 18.668], [1.147, 5.951, 14.685], [0.322, 1.148, 21.497], [9.034, 7.113, 22.127], [9.025, 9.683, 22.808], [1.916, 8.125, 20.314], [9.457, 0.449, 12.978], [7.26, 9.924, 14.28], [2.054, 6.858, 18.816], [0.003, 1.691, 17.647], [5.549, 5.405, 16.184], [7.803, 3.928, 12.719], [0.09, 6.422, 20.377], [0.649, 7.323, 13.015], [5.607, 1.783, 15.633], [5.825, 7.861, 10.59], [3.668, 5.986, 14.58], [8.83, 2.3, 16.78], [4.324, 7.939, 11.784], [0.009, 4.442, 14.741], [5.958, 10.295, 16.215], [7.569, 6.196, 17.743], [2.244, 1.218, 15.827], [1.275, 3.493, 15.774], [7.644, 7.694, 13.807], [0.3, 5.425, 18.781], [9.376, 4.389, 19.015], [7.162, 8.933, 20.549], [9.264, 3.886, 15.98], [3.045, 6.773, 16.594]]}, "structure_after_r2SCAN": {"cell_angstrom": [10.5, 10.5, 30.0], "elements": "Si O Si O O O O Si Si Si O Si Si O O O O O Si O O O Si Si O O Si O O Si Si O Si O O O O O Si O O Si O O O O O Si Si O O O O Si Si O O O O O O Si Si O O O O Si O Si O O O Hf Hf O Hf Hf O Hf Hf O O O O O O O O O Hf Hf Hf O O O O O O O Hf Hf Hf Hf O O O O Hf O O O Hf O O Hf O O O O O Hf O O O O O Hf O O O O Hf O Hf Hf Hf Hf O O O O O Hf O O O O O O O Ce O O Ce Ti Ti Ti Ce O O O Ce Ti O O O O", "tags": "111110010000110110011101010101100001001110000101001011000001110010111011222111211211211111222111121211121212111112122212112122121112111112111221111111111111111111111111", "positions_angstrom": [[6.509, 6.525, 10.057], [3.44, 4.101, 16.676], [6.218, 6.771, 16.752], [5.378, 7.219, 13.097], [5.293, 3.322, 12.26], [4.228, 0.771, 6.293], [3.615, 0.023, 8.648], [0.326, 5.307, 10.005], [8.544, 1.323, 6.409], [1.654, 8.799, 6.913], [7.317, 7.693, 6.39], [6.32, 3.353, 6.445], [8.632, 5.121, 11.881], [7.132, 3.03, 10.41], [10.498, 6.438, 8.834], [9.389, 5.834, 13.136], [9.497, 4.605, 10.636], [3.289, 8.769, 6.744], [4.272, 9.977, 7.263], [7.542, 6.187, 11.295], [1.064, 9.586, 11.846], [2.877, 7.454, 13.031], [1.027, 1.058, 6.124], [6.276, 2.054, 9.42], [3.034, 5.487, 8.31], [4.769, 2.061, 10.048], [7.544, 6.204, 7.033], [0.957, 6.118, 11.252], [8.376, 9.32, 8.273], [4.086, 2.931, 11.234], [6.839, 2.943, 12.005], [3.107, 3.1, 7.419], [0.102, 6.146, 7.255], [7.594, 2.522, 5.86], [7.888, 10.376, 5.993], [7.187, 1.516, 12.636], [9.104, 5.886, 6.726], [1.35, 9.315, 8.455], [2.434, 0.246, 11.783], [9.634, 0.098, 10.308], [1.392, 9.104, 15.178], [2.081, 4.222, 7.954], [1.308, 1.248, 7.73], [0.946, 4.78, 6.947], [2.177, 1.953, 5.346], [3.028, 1.983, 12.047], [8.712, 1.345, 8.053], [9.969, 9.915, 11.726], [7.343, 9.203, 6.993], [6.665, 4.953, 6.453], [3.729, 9.772, 11.678], [1.139, 9.95, 5.866], [7.008, 0.605, 9.653], [3.739, 5.556, 9.812], [8.544, 0.18, 9.177], [5.803, 9.532, 7.385], [6.145, 2.661, 7.924], [0.892, 7.412, 6.605], [7.179, 6.339, 8.612], [8.587, 1.547, 15.009], [1.158, 4.062, 9.32], [8.168, 0.769, 13.666], [2.012, 0.276, 8.841], [4.918, 3.121, 5.608], [5.161, 7.167, 17.994], [10.025, 1.533, 5.764], [1.844, 0.797, 10.333], [2.42, 10.317, 14.947], [5.346, 5.404, 9.885], [3.613, 2.255, 6.119], [3.406, 6.973, 10.503], [9.25, 8.499, 11.983], [1.911, 9.86, 22.519], [8.917, 8.188, 23.65], [0.178, 5.752, 22.041], [5.434, 9.898, 18.518], [8.969, 2.752, 21.351], [2.016, 2.636, 13.921], [8.926, 4.762, 22.547], [3.567, 5.629, 18.056], [5.272, 8.067, 19.834], [7.168, 6.943, 23.777], [9.346, 7.938, 14.643], [7.209, 1.323, 21.301], [5.415, 1.796, 23.224], [1.184, 9.216, 18.117], [8.882, 9.694, 18.703], [7.239, 3.35, 17.349], [3.321, 4.25, 10.713], [5.554, 1.797, 19.605], [3.658, 0.461, 23.056], [7.159, 0.46, 23.068], [5.414, 8.197, 23.643], [6.409, 8.015, 15.756], [7.184, 3.871, 20.81], [1.929, 1.4, 19.108], [3.517, 9.188, 20.016], [3.669, 9.383, 24.36], [0.386, 3.5, 13.3], [8.918, 1.792, 23.24], [0.016, 0.456, 19.125], [1.988, 2.596, 17.275], [3.925, 0.676, 19.238], [3.678, 5.755, 22.04], [3.66, 3.797, 21.023], [1.916, 1.796, 23.222], [7.237, 6.475, 20.099], [1.906, 7.289, 21.843], [7.307, 4.791, 18.786], [3.622, 1.307, 21.217], [8.886, 1.681, 19.552], [5.258, 4.485, 18.57], [1.918, 2.853, 21.482], [5.428, 4.769, 22.537], [10.296, 6.378, 17.181], [0.156, 0.458, 23.067], [5.408, 7.288, 21.837], [3.667, 6.941, 23.78], [7.384, 0.865, 17.298], [0.163, 9.378, 24.368], [3.958, 1.782, 17.542], [7.211, 0.431, 19.269], [7.157, 9.381, 24.368], [3.813, 6.452, 20.093], [1.927, 4.766, 22.538], [0.168, 6.937, 23.786], [3.266, 4.13, 13.825], [7.182, 5.753, 22.039], [0.211, 3.838, 21.037], [3.923, 9.852, 15.256], [2.142, 0.472, 13.456], [5.416, 9.861, 22.508], [1.254, 7.647, 16.596], [0.085, 9.175, 20.453], [5.269, 3.256, 16.763], [8.831, 8.099, 19.953], [5.422, 2.826, 21.422], [1.913, 8.192, 23.648], [1.766, 4.263, 18.546], [1.055, 6.217, 14.789], [0.244, 1.314, 21.202], [8.92, 7.285, 21.842], [8.911, 9.856, 22.522], [1.748, 8.179, 19.892], [9.559, 0.441, 12.906], [7.29, 9.967, 14.102], [1.897, 6.797, 18.473], [-0.092, 1.781, 17.408], [5.567, 5.468, 15.97], [7.812, 4.002, 12.704], [-0.024, 6.554, 20.078], [0.68, 7.408, 12.933], [5.59, 1.888, 15.374], [5.863, 7.931, 10.53], [3.823, 6.059, 14.374], [8.754, 2.365, 16.612], [4.342, 8.022, 11.679], [-0.05, 4.606, 14.698], [5.898, 10.39, 15.958], [7.551, 6.332, 17.526], [2.12, 1.268, 15.658], [1.213, 3.604, 15.638], [7.704, 7.749, 13.685], [0.233, 5.369, 18.588], [9.263, 4.378, 18.889], [7.056, 9.061, 20.312], [9.165, 3.979, 15.803], [3.103, 6.846, 16.363]]}, "run_times": ["melt and quench of 2 cells with the learned potential PET-MAD, 64 runs (168 atoms): 2,435 to 5,540 s each on 4 vCPUs (AMD EPYC, Intel Xeon).", "r²SCAN relaxation, 128 runs (168 atoms): 388 to 6,854 s each on 16 vCPUs (AMD EPYC, Intel Xeon).", "HSE06 single point, 3 runs (168 atoms): 588 to 840 s each on 16 vCPUs (AMD EPYC)."]}